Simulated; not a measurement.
{"formula": "Hf2Nb2Zn", "space_group": "I4/mmm", "property": "electric field gradients and quadrupole couplings", "method": {"name": "r²SCAN", "program": "dft", "known_error": "In our tests on 74 crystals, 83 quadrupole couplings of various elements lay typically 10% from the measured ones, and within 25% four times in five, though small ones can be far off."}, "notes": ["The gradients are for atoms at rest. Vzz is the tensor's principal value of largest size. A coupling is the size of eQVzz/h, for the isotope's tabulated quadrupole moment Q (Stone, IAEA, INDC(NDS)-0833, 2021).", "Spin–orbit coupling is left out, which can move the gradients at and beside Hf. In our tests it moved some heavy elements' by next to nothing, and Bi's in Bi₂Se₃ by over half."], "caution": "Some of these results are doubtful; see the notes after them.", "values": {"sites": {"Hf": {"Vzz_1e21_V_per_m2": -0.98, "asymmetry": 0.0, "isotope": "177Hf", "quadrupole_coupling_size_MHz": 79.8, "highest_NQR_line_MHz": 17.1}, "Nb": {"Vzz_1e21_V_per_m2": 5.08, "asymmetry": 0.0, "Vzz_axis": "along c", "isotope": "93Nb", "quadrupole_coupling_size_MHz": 39.3, "highest_NQR_line_MHz": 6.55}, "Zn": {"Vzz_1e21_V_per_m2": -1.12, "asymmetry": 0.0, "isotope": "67Zn", "quadrupole_coupling_size_MHz": 3.29, "highest_NQR_line_MHz": 0.988}}}, "structure": {"cell": {"a": 3.358, "c": 16.661}, "sites": [["Hf", "4e", 0, 0, 0.4005], ["Nb", "4e", 0, 0, 0.2055], ["Zn", "2a", 0, 0, 0]], "relaxed_in": "r²SCAN", "starting_structure": "a calculated one from the Alexandria database"}, "ground_state": {"method": "r²SCAN", "program": "dft", "energy_above_hull_meV_per_atom": 10, "magnetic_order": "none"}, "notes_on_the_results": {"notes": ["By Löwdin's projections, Nb's d orbitals hold 4.47 electrons, and dxy + dx²−y² − (dxz + dyz)/2 − dz² is +0.01, with z along the axis of Vzz. These counts move charge from anions to cations, so they compare only between sites with like neighbours, and to about 0.03 electron. A positive imbalance makes Vzz more positive, but uneven p orbitals, which aren't counted, often outweigh it.", "At Hf and Zn, a coarser mesh of k-points may change the gradient by up to a quarter, or by 0.04 × 10²¹ V/m² where it is small."]}, "run_times": {"this_property": ["r²SCAN single point with electric field gradients, 2 runs (5 atoms): 26 s (2,048 k-points) and 37 s (4,608 k-points) on 4 vCPUs (AMD EPYC).", "r²SCAN single point (5 atoms, 1,125 k-points): 17 s on 4 vCPUs (AMD EPYC).", "Together these used 5.3 vCPU-minutes."]}}